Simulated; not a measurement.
{"formula": "InGa2Te3", "space_group": "C2/m", "property": "point defect", "of": {"defect": "Br on Te's site", "site": ["Te", "4i", 0.4665, 0, 0.6842]}, "method": {"name": "r²SCAN+rVV10 supercell at one k-point, searched from several starting structures in PBEsol, corrected for its size, and set against HSE06's band edges", "program": "VASP 6.6.1, with our DFT code for the band edges and the permittivity, and pydefect 0.10.1 for the correction"}, "notes": ["Charges from +1 to −1 were calculated, in a supercell of 48 atoms whose images lie 10.9 Å apart. There, at one mean-value k-point, away from Γ, VASP relaxed 14 defect structures with PBEsol, and then, with r²SCAN+rVV10, the best at each charge that the defect held. A relaxation stops, often at its first step in the second functional, once it is predicted to gain under 4 meV more in the first or 8 meV in the second, and that gain is counted. One that runs out of steps may have up to 50 meV left. The size correction (after Kumagai and Oba) uses a static permittivity of 8.2 to 12.7 by axis. Of three sites it is on the one that is lowest at a charge of +1, by 0.20 and 0.28 eV in PBEsol. Its other charges were started only there, and on another site its levels may differ.", "Only the nearest neighbours are listed, so longer bonds may be left out.", "The remaining notes are on the crystal's structure and ground state.", "The gap in r²SCAN+rVV10 is typically 20 to 30% too narrow, by our tests."], "values": {"host_band_gap_eV": 1.61, "stable_charges": [1, -1], "transition_levels": [{"charges": "+1/-1", "above_valence_band_eV": 0.92, "below_conduction_band_eV": 0.69}], "formation_energy_with_fermi_level_at_valence_band_top_eV": {"+1": -0.06, "0": 1.08, "-1": 1.79}, "formation_energy_with_fermi_level_in_mid_gap_eV": 0.75, "growth_for_these_energies": {"favours_the_defect": "most", "chemical_potentials_from_elements_at_0_K_eV": {"Br": -1.31, "Te": -0.7}, "in_equilibrium_with": ["the phases into which the crystal would decompose, in its place", "solid InTe (structure by analogy)", "solid InBr from the Materials Project"]}, "capture_of_a_carrier": {"charge_before": 0, "captures": "electron", "zero_phonon_line_eV": 0.9, "relaxation_energy_eV": 0.44, "mean_phonon_energy_meV": 12, "huang_rhys_factor": 37.3, "classical_barrier_to_nonradiative_capture_eV": 0.13, "emission_peak_if_radiative_eV": 0.47, "emission_width_at_300_K_eV": 0.36}}, "structure": {"cell": {"a": 17.896, "b": 4.152, "c": 10.808, "beta": 105.94}, "sites": [["In", "4i", 0.1398, 0, 0.4216], ["Ga", "4i", 0.243, 0, 0.2928], ["Ga", "4i", 0.4387, 0, 0.9159], ["Te", "4i", 0.1509, 0, 0.0534], ["Te", "4i", 0.1604, 0, 0.6903], ["Te", "4i", 0.4665, 0, 0.6842]], "relaxed_in": "r²SCAN+rVV10", "starting_structure": "a calculated one, made by putting other elements into a structure from the Materials Project or the Crystallography Open Database and relaxing it with the learned potential PET-OMat"}, "ground_state": {"method": "r²SCAN+rVV10", "program": "our DFT code", "energy_above_hull_meV_per_atom": 18, "magnetic_order": "none"}, "notes_on_the_results": {"notes": ["Aligned by the mean electrostatic potential, HSE06's valence-band top lies 0.16 eV below r²SCAN+rVV10's, and its conduction-band bottom 0.22 eV above r²SCAN+rVV10's, whose gap is 1.23 eV with the supercell's settings. These values leave out spin–orbit coupling, which narrows the ground state's gap by 0.06 eV. Unless it is said below, a deep level stays put while those edges move, so its depth changes by that edge's shift.", "The level (+1/−1) takes more than one electron at once (negative U), and there the charge 0 lies 0.21 eV higher.", "At a charge of +1, it has 1 Ga at 2.67 Å and 2 In at 2.87 Å, where Te had 1 Ga at 2.68 Å and 2 In at 2.84 Å, and lies 0.4 Å off the site. At a charge of −1, it has 1 Ga at 2.47 Å, where Te had 1 Ga at 2.68 Å and 2 In at 2.84 Å (of which 2 In are now 3.17 to 3.21 Å away), and lies 1.1 Å off the site.", "These energies put the crystal 18 meV per atom above its competing phases of other formulas, which is within the functional's error, so it is taken as level with them, which narrows the chemical potentials' range or fixes them.", "At a charge of 0 the defect can capture an electron from the conduction-band bottom, which frees 0.90 eV. The atoms then move, by 6.7 amu^½ Å in mass-weighted distance, and give 0.44 eV to phonons, so the emission peaks at 0.47 eV. Of that relaxation, 0.04 eV is the correction for the cell's size, mostly for the ions' polarisation beyond it. The motion and its forces are only those within the cell. By the forces that set off that motion, the phonons' mean energy is 12 meV, and so the Huang–Rhys factor is 37. That makes the band 0.17 eV wide at half its height in the cold, and 0.36 eV at 300 K. The two states' parabolas cross 0.13 eV up, which is the classical barrier to capture without light. Any error in HSE06's gap passes into these energies. This capture is at the level (0/−1), 0.71 eV above the valence-band top and 0.90 eV below the conduction-band bottom. That isn't among the levels above, since the state at a charge of 0 misses being stable by 0.21 eV where it comes nearest. In that state, with one unpaired electron, it has 1 Ga at 2.53 Å and 2 In at 3.02 Å, where Te had 1 Ga at 2.68 Å and 2 In at 2.84 Å, and lies 0.7 Å off the site. Stiff modes rule the phonons' mean energy, so the Huang–Rhys factor is a lower bound. In our tests in GaN, this method's emission peaks were 0.15 to 0.9 eV too low.", "Br₂ is taken as no richer than at 1000 K and 1 bar, and all else is at 0 K. With the Fermi level less than 0.06 eV above the valence-band top its energy is below zero, so it would form until it had pushed the Fermi level back."], "on_the_method": {"known_error": "Twenty donors' levels were 0.15 eV from measured ones on average, but the seven deeper than 0.1 eV were 0.4 off and the worst 1.4; formation energies were 0.5 eV off for Schottky and Frenkel pairs, nearly all in halides, and a like calculation of neutral oxygen vacancies was 0.8 eV off."}}, "run_times": {"this_property": ["Our DFT code, r²SCAN single point, 2 runs (12 atoms): 10 s (24 k-points) and 35 s (120 k-points) on 4 vCPUs (Intel Xeon).", "Our DFT code, r²SCAN single point with band energies, 4 runs (12 atoms, 24 k-points): from 15 s (bands at 12 k-points) to 30 s (bands at 41 k-points) on 4 vCPUs (Intel Xeon), summing to 86 s.", "Our DFT code, HSE06 single point with band energies (12 atoms, 60 k-points, bands at 6 k-points): 4.6 min on 32 vCPUs (Intel Xeon).", "Our DFT code, r²SCAN single point with band energies (12 atoms, 60 k-points, bands at 4 k-points): 15 s on 4 vCPUs (Intel Xeon 6975P-C).", "Our DFT code, r²SCAN DFPT Γ-point phonons, permittivity and Born charges with their ground state (12 atoms, 60 k-points, further k-points of its own for the field's response): 2.4 min on 16 vCPUs (AMD EPYC).", "pydefect, finite-size charge corrections, 15 runs: 2 to 3 s each on 4 vCPUs (Intel Xeon), summing to 31 s.", "Its runs, timed or not, include those on the perfect crystal, and any on an element, but not those behind its hull of competing phases."]}}